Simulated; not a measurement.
{"formula": "BaAgSb", "space_group": "P6_3/mmc", "property": "point defect", "of": {"defect": "La on Ba's site"}, "method": {"name": "DD-RSH-CAM supercell at one k-point, with the atoms held where r²SCAN+rVV10 left them after a search in PBEsol, and corrected for its size", "program": "VASP 6.6.1, with our DFT code for the band gap and the permittivities, and pydefect 0.10.1 for the correction", "known_error": "Seventeen donors' levels were 0.19 eV from measured ones on average, but the six deeper than 0.1 eV were 0.4 off and the worst 1.7."}, "notes": ["Charges from +1 to −3 were calculated, in a supercell of 48 atoms whose images lie 9.7 Å apart. There, at one mean-value k-point, away from Γ, VASP relaxed 18 defect structures with PBEsol, and then, with r²SCAN+rVV10, the best at each charge that the defect held. A relaxation stops, often at its first step in the second functional, once it is predicted to gain under 4 meV more in the first or 8 meV in the second, and that gain is counted. One that runs out of steps may have up to 50 meV left. The size correction (after Kumagai and Oba) uses a static permittivity of 19 to 20 by axis.", "Where La has a partly filled d or f shell, its levels are less sure, since its structures and spins come from semilocal functionals, and a hybrid too can misplace such a shell.", "Only the nearest neighbours are listed, so longer bonds may be left out.", "The remaining notes are on the crystal's structure and ground state.", "With spin–orbit coupling a gap in r²SCAN+rVV10 is usually too narrow, so it needn't be nearer the real one than the gap without."], "caution": "Some of these results are doubtful; see the notes after them.", "values": {"host_band_gap_eV": 0.43, "stable_charges": null, "transition_levels": [{"charges": "+1/0", "above_valence_band_eV": null, "below_conduction_band_eV": null}]}, "structure": {"cell": {"a": 4.843, "c": 9.202}, "sites": [["Ba", "2a", 0, 0, 0], ["Ag", "2c", "1/3", "2/3", 0.25], ["Sb", "2d", "1/3", "2/3", 0.75]], "relaxed_in": "r²SCAN+rVV10", "starting_structure": "a calculated one from the Materials Project"}, "ground_state": {"method": "r²SCAN+rVV10", "program": "our DFT code", "energy_above_hull_meV_per_atom": 0, "magnetic_order": "none"}, "notes_on_the_results": {"notes": ["VASP then ran DD-RSH-CAM on four of the defect's structures and on the perfect cell, with the atoms held. Those are the states that were stable in r²SCAN or might become so, with any other spin that lay lowest in PBEsol but that neither of the two could hold, and the hybrid hasn't tested any other charge. The valence-band top is the perfect cell's highest level, moved by r²SCAN's step from its k-point to the true top, and the gap of 0.4 eV is DD-RSH-CAM's by our DFT code. These values leave out spin–orbit coupling, which narrows the ground state's gap by 0.16 eV. DD-RSH-CAM's share of exact exchange falls from 100% at short range to 8% at long range, which is the inverse of the crystal's electronic permittivity, and is half way between at 0.4 Å.", "The study in r²SCAN has these doubts. At a charge of 0 the electron settles on La, whose empty 4f levels r²SCAN puts too low, so that charge's energy and levels aren't settled. The hybrid ran only on its structures, so a level beside a charge of 0 isn't settled here either.", "As the Fermi level rises through the gap, the defect's charge seems to go from +1 to 0. (+1/0) is shallow: no deeper state of its electron was found, and a hydrogen-like model with a calculated band mass of 0.28 free-electron masses binds it by under 0.01 eV. No negative state was found to be stable in the gap (though the crossing (+1/−1) lies only 0.23 eV inside the conduction band).", "Counting from the valence-band top, the study from r²SCAN+rVV10's energies, in HSE06's gap of 0.5 eV, has (+1/0) at 0.42 eV. That puts (+1/0) 0.08 eV below HSE06's conduction-band bottom. Not all of that study's levels are settled.", "At a charge of +1, it has 6 Sb at 3.49 Å, 6 Ag at 3.57 Å and 5 Ba at 4.57 to 4.84 Å, where Ba had 6 Ag at 3.62 Å, 6 Sb at 3.62 Å and 5 Ba at 4.60 to 4.84 Å.", "The remaining notes are on the crystal's structure and ground state.", "In r²SCAN+rVV10, a gap as narrow as this crystal's is often half the real one, or less."]}, "run_times": {"this_property": ["Our DFT code, r²SCAN DFPT permittivity and Born charges with their ground state (6 atoms, 256 k-points, further k-points of its own for the field's response): 36 s on 16 vCPUs (AMD EPYC).", "Our DFT code, RPA@r²SCAN dielectric matrix at one q-point with its ground state (6 atoms, 4 k-points, 780 empty bands, 150 eV screening cutoff): 9 s on 16 vCPUs (AMD EPYC).", "Our DFT code, DD-RSH-CAM single point (6 atoms, 108 k-points): 32 s on 16 vCPUs (AMD EPYC).", "Our DFT code, r²SCAN single point, 2 runs (6 atoms): 6 s (75 k-points) and 8 s (256 k-points) on 4 vCPUs (AMD EPYC).", "Our DFT code, r²SCAN single point with band energies, 4 runs (6 atoms): from 5 s (144 k-points, bands at 4 k-points) to 11 s (196 k-points, bands at 84 k-points) on 4 vCPUs (AMD EPYC), summing to 30 s.", "Our DFT code, HSE06 single point (6 atoms, 108 k-points): 20 s on 16 vCPUs (AMD EPYC).", "Our DFT code, r²SCAN DFPT Γ-point phonons, permittivity and Born charges with their ground state (6 atoms, 196 k-points, 726-point k-mesh for the density and further k-points of its own for the field's response): 65 s on 16 vCPUs (AMD EPYC).", "pydefect, finite-size charge corrections, 26 runs: 2 to 4 s each on 4 vCPUs, summing to 62 s.", "Its runs, timed or not, include those on the perfect crystal, and the semilocal search for the defect's structures."]}}